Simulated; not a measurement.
{"formula": "RuAsS", "space_group": "P2_1/c", "property": "band gap", "method": {"name": "HSE06, without phonons or spin–orbit coupling, but for the values that name the coupling", "program": "dft"}, "notes": ["HSE06's band edges were sought on its k-mesh, at points where the ground state's bands lie at or near their edges, and where its own levels pointed to a narrower gap. So a place that symmetry doesn't fix is usually taken from those bands, and is only rough.", "Coordinates of k are in the reciprocal axes of the conventional cell."], "structure": {"cell": {"a": 5.924, "b": 5.91, "c": 5.97, "beta": 111.15}, "sites": [["Ru", "4e", 0.216, 0.0052, 0.2036], ["As", "4e", 0.35, 0.6259, 0.1283], ["S", "4e", 0.1573, 0.126, 0.815]], "relaxed_in": "r²SCAN", "starting_structure": "a calculated one from the Materials Project"}, "values": {"band_gap_eV": 1.55, "gap_type": "indirect", "valence_top_at": "zone-boundary point k = (0.5, 0.5, −0.5)", "conduction_bottom_at": "Γ", "least_direct_gap_eV": 1.94, "least_direct_gap_at": "near k = (0.07, 0.32, 0.08)", "band_gap_with_spin_orbit_eV": 1.54}, "measured": ["Measured: optical gap 1.2 eV (arsenopyrite type, 298 K, approximate, diffuse reflectance)."], "ground_state": {"method": "r²SCAN", "program": "dft", "energy_above_hull_meV_per_atom": 0, "band_gap_eV": 1.02, "magnetic_order": "none"}, "notes_on_the_results": {"notes": ["The gap with spin–orbit coupling is HSE06's, less the 0.01 eV that the coupling takes from the gap in r²SCAN on this structure."], "on_the_method": {"known_error": "In our tests on 13 compounds of Ru, Rh or Os without moments, to which it gave under 2.3 eV, HSE06's gap was always wider than the measured one, by 0.35 eV on average."}}, "run_times": {"this_property": ["HSE06 single point with band energies (12 atoms, 80 k-points, bands at 9 k-points): 41 s on 16 vCPUs (AMD EPYC).", "r²SCAN+SOC single point with band energies (12 atoms, 48 k-points, with a search for the band edges over many further k-points): 13 s on 16 vCPUs (AMD EPYC).", "Together these used 14 vCPU-minutes.", "Of these, the runs added for a study of the band edges with spin–orbit coupling (methods run: r²SCAN+SOC) used 3.5 vCPU-minutes.", "A calculation may also rest on runs that weren't added for it."]}}